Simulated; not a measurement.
{"material": "I4/mmm In(110) on P6₃/mcm Ti₅Si₃(10-10)", "family": "joints between two conductors", "design": {"substrate": "Ti5Si3", "film": "In", "fit": 1}, "method": "One abrupt interface between two stoichiometric slabs in vacuum, at 0 K, with the film strained to the substrate. Indices are on the axes of each space group's standard setting. Each crystal was relaxed beforehand in r²SCAN+rVV10 in VASP. The learned potential PET-MAD ranked its faces and endings, and with D3 chose the arrangement, and but for magnetic metals and some other magnets set the film's thinning and inner displacements and each slab's far face, which DFT holds as they are. r²SCAN+rVV10 in our DFT code (PAW, 480 eV, dipole correction) relaxed up to 6 Å on each side of the interface, and the same atoms of each slab alone, for up to three pairs of endings. The values are those of the pair with the highest work of separation less the cost of its two cuts, which is the potential's less what the bare slabs gain in DFT.", "check_against_measurements": {"summary": "The works were compared with published values for 30 pairs. The 6 pairs of solid elements, whose values rest on estimated surface energies, were 0.27 J/m² off (root mean square), but the 24 of a metal on a carbide, nitride or boride, mostly measured as liquid drops and then raised by 28% (the median by which the solid metals' calculated surface energies exceed their liquids' measured surface tensions), were 1.3 J/m² too high on average, and their differences hardly beat predicting none (1.15 against 1.26 J/m²). The work functions of 41 faces, nearly all of elements, were 0.31 eV off, and 0.11 eV too low on average. Works between other compounds, and the distance, are unchecked. About a fifth of the library was added after this comparison: most of its magnets, ordered alloys and semimetals, every crystal of over 24 atoms, and those with Pr, Nd or a noble gas.", "properties": {"work of separation": {"bar": "missed, with an error in a change of 1.18 J/m², against a bar of 0.45 and 1.44 for predicting no change", "least_change_taken_as_resolved": "1.45 J/m²"}, "contact potential": {"bar": "missed, with an error in a change of 0.41 eV, against a bar of 0.30 and 0.82 for predicting no change", "least_change_taken_as_resolved": "0.45 eV"}}}, "warnings": ["Nothing tests how far the two crystals would react in time, or whether this interface could be grown. Other faces, endings or oxygen contents can give very different values."], "caution": "Some of these results are doubtful; see the notes after them.", "substrate": {"formula": "Ti5Si3", "space_group": "P6_3/mcm", "face": "(10-10)", "cells_in_the_ending": 1, "outer_planes_before_relaxing": "Ti₂, Ti₂ at 0.5 Å, Si₂ at 0.9 Å, Si₂ at 2.3 Å", "on_the_relaxed_bare_face": "each element's outermost atom lies at a depth of 0.0 Å for Ti and 0.6 Å for Si", "bare_work_function_eV": 3.68}, "film": {"formula": "In", "space_group": "I4/mmm", "face": "(110)", "cells_in_the_ending": 1, "outer_planes_before_relaxing": "In, In at 2.3 Å", "note": "The lattice lengths are the unstrained crystal's, and the bare levels the strained film's.", "bare_work_function_eV": 4.16}, "fit": "10 cells of In(110) on 3 of Ti₅Si₃(10-10), with [3-3-1] along [1-210], in 113.9 Å² and 146 atoms; the film is strained by +2.7% and +0.5% in the plane and −2.7% along its normal", "values": {"work_of_separation_J_per_m2": 2.67, "shortest_distance_across_A": 2.69, "contact_potential_eV": 0.47}, "standard_errors": {}, "definitions": {"work_of_separation_J_per_m2": "The energy to part the interface into two relaxed slabs, with the film still strained.", "shortest_distance_across_A": "The shortest distance between an atom of the substrate and one of the film.", "contact_potential_eV": "The film's work function less the substrate's, on the bare faces that join."}, "search": ["the learned potential PET-MAD, with D3's dispersion, relaxed 30 placings of 3 pairs of endings, and has a work of separation of 2.66 J/m² for this one", "Ti₅Si₃ ends, before relaxing and in one cell of its face, in Ti₂, Ti₂ at 0.5 Å, Si₂ at 0.9 Å, Si₂ at 2.3 Å"], "other_endings": ["in the same DFT with Ti₅Si₃ ending in Ti₂Si₂, Ti₂ at 1.6 Å, Ti₂ at 2.1 Å, Si₂ at 2.5 Å, which ranks 0.63 J/m² behind: contact potential +0.18 eV and work of separation 2.03 J/m², with a bare work function of 3.98 eV for Ti₅Si₃ and In–Si nearest across (its joined cell's furthest atom, of In, moved 2.10 Å; less sure, for a rearranged joined cell and a slab that may have changed form)", "in the same DFT with Ti₅Si₃ ending in Si₂, Ti₂ at 0.4 Å, Ti₂ at 0.9 Å, Ti₂Si₂ at 2.5 Å, which ranks 0.77 J/m² behind: contact potential −0.48 eV and work of separation 1.87 J/m², with a bare work function of 4.64 eV for Ti₅Si₃ and In–Si nearest across (its joined cell's furthest atom, of In, moved 0.92 Å)"], "bonding": "shortest distance across 2.69 Å (In–Si, the film's atom first); contacts within 1.17 times their covalent radii and 0.7 Å of both atoms' shortest: In–Si 5.3 per nm² at 2.69–2.74 Å, In–Ti 31.6 per nm² at 2.89–3.41 Å", "structure": {"cell_A": [[0.0, 7.44, 0.0], [-15.311, 0.0, 0.0], [0.0, 0.0, 35.84]], "symbols": "Ti Ti Si Si Ti Ti Ti Ti Si Si Si Si Ti Ti Ti Ti Ti Ti Si Si Ti Ti Ti Ti Si Si Si Si Ti Ti Ti Ti Ti Ti Si Si Ti Ti Ti Ti Si Si Si Si Ti Ti Ti Ti Ti Ti Si Si Ti Ti Ti Ti Si Si Si Si Ti Ti Ti Ti Ti Ti Si Si Ti Ti Ti Ti Si Si Si Si Ti Ti Ti Ti Ti Ti Si Si Ti Ti Ti Ti Si Si Si Si Ti Ti Ti Ti In In In In In In In In In In In In In In In In In In In In In In In In In In In In In In In In In In In In In In In In In In In In In In In In In In", "substrate_atoms": 96, "positions_from_the_learned_potential_A": [[-6.39, 1.92, 6.83], [-8.93, 5.53, 6.83], [-6.37, 4.53, 6.72], [-8.94, 2.92, 6.72], [-6.38, 6.5, 8.31], [-8.93, 0.94, 8.31], [-10.21, 3.72, 8.88], [-7.65, 3.72, 8.87], [-8.93, 5.99, 9.26], [-6.38, 1.45, 9.26], [-6.38, 5.18, 10.63], [-8.93, 2.25, 10.63], [-10.21, 0.0, 11.02], [-7.65, 0.0, 11.02], [-8.93, 4.65, 11.54], [-6.38, 2.79, 11.54], [-6.38, 5.58, 13.15], [-8.93, 1.86, 13.15], [-6.38, 0.8, 13.14], [-8.93, 6.64, 13.14], [-6.38, 2.81, 14.7], [-8.94, 4.63, 14.7], [-10.21, 7.44, 15.28], [-7.66, 7.44, 15.27], [-8.94, 2.28, 15.66], [-6.38, 5.15, 15.67], [-6.38, 1.48, 16.97], [-8.92, 5.95, 16.97], [-10.22, 3.73, 17.5], [-7.66, 3.72, 17.5], [-8.94, 0.95, 17.86], [-6.39, 6.48, 17.86], [-1.28, 1.92, 6.83], [-3.82, 5.53, 6.83], [-1.27, 4.53, 6.72], [-3.84, 2.92, 6.72], [-1.27, 6.5, 8.31], [-3.83, 0.94, 8.31], [-5.1, 3.72, 8.88], [-2.55, 3.72, 8.87], [-3.83, 5.99, 9.26], [-1.28, 1.45, 9.26], [-1.28, 5.18, 10.63], [-3.83, 2.25, 10.63], [-5.1, 0.0, 11.02], [-2.55, 0.0, 11.02], [-3.83, 4.65, 11.54], [-1.28, 2.79, 11.54], [-1.28, 5.58, 13.15], [-3.83, 1.87, 13.15], [-1.28, 0.8, 13.14], [-3.83, 6.64, 13.14], [-1.28, 2.81, 14.7], [-3.83, 4.63, 14.71], [-5.1, 7.44, 15.28], [-2.55, 7.44, 15.28], [-3.82, 2.28, 15.67], [-1.27, 5.16, 15.67], [-1.29, 1.48, 16.97], [-3.83, 5.96, 16.99], [-5.1, 3.72, 17.5], [-2.53, 3.74, 17.5], [-3.83, 0.95, 17.87], [-1.26, 6.5, 17.89], [-11.49, 1.92, 6.83], [-14.03, 5.53, 6.83], [-11.47, 4.53, 6.72], [-14.05, 2.92, 6.72], [-11.48, 6.5, 8.31], [-14.04, 0.94, 8.31], [-0.0, 3.72, 8.88], [-12.76, 3.72, 8.87], [-14.03, 5.99, 9.26], [-11.48, 1.45, 9.26], [-11.48, 5.18, 10.63], [-14.03, 2.25, 10.63], [-0.0, 0.0, 11.02], [-12.76, 0.0, 11.02], [-14.03, 4.65, 11.54], [-11.48, 2.79, 11.54], [-11.48, 5.58, 13.15], [-14.03, 1.86, 13.15], [-11.48, 0.8, 13.14], [-14.03, 6.64, 13.14], [-11.49, 2.81, 14.7], [-14.04, 4.63, 14.7], [-0.0, 0.0, 15.28], [-12.76, 0.01, 15.28], [-14.04, 2.28, 15.65], [-11.49, 5.16, 15.66], [-11.47, 1.48, 16.98], [-14.03, 5.97, 16.97], [-15.3, 3.71, 17.49], [-12.77, 3.71, 17.47], [-14.05, 0.97, 17.87], [-11.48, 6.5, 17.88], [-9.98, 6.62, 29.12], [-10.74, 1.4, 26.82], [-9.98, 6.62, 24.55], [-10.7, 1.33, 22.43], [-9.07, 6.13, 19.7], [-13.04, 0.66, 29.12], [-13.81, 2.89, 26.82], [-13.04, 0.67, 24.55], [-14.16, 2.73, 21.4], [-11.77, 1.42, 19.71], [-11.51, 3.64, 29.12], [-12.27, 5.87, 26.82], [-11.51, 3.64, 24.55], [-12.47, 5.87, 22.44], [-11.58, 4.46, 20.03], [-2.32, 6.62, 29.12], [-3.09, 1.4, 26.82], [-2.32, 6.62, 24.55], [-2.89, 1.52, 22.41], [-3.69, 6.17, 19.74], [-0.79, 2.15, 29.12], [-1.56, 4.38, 26.82], [-0.79, 2.15, 24.55], [-1.16, 4.51, 20.1], [-1.12, 1.44, 19.69], [-14.57, 5.13, 29.12], [-0.03, 7.36, 26.82], [-14.57, 5.13, 24.55], [-0.46, 6.78, 22.05], [-13.97, 6.12, 19.68], [-5.38, 0.66, 29.12], [-6.15, 2.89, 26.82], [-5.38, 0.67, 24.55], [-6.13, 2.85, 22.41], [-6.31, 1.3, 19.69], [-3.85, 3.64, 29.12], [-4.62, 5.87, 26.82], [-3.85, 3.64, 24.55], [-4.59, 5.91, 22.48], [-3.79, 2.94, 20.04], [-8.45, 2.15, 29.12], [-9.21, 4.38, 26.82], [-8.45, 2.15, 24.55], [-9.27, 4.46, 22.43], [-8.95, 2.77, 20.05], [-6.92, 5.13, 29.12], [-7.68, 7.36, 26.82], [-6.91, 5.13, 24.55], [-7.63, 7.33, 22.14], [-6.41, 4.65, 20.07]], "relaxed_positions_A": [[-6.39, 1.92, 6.83], [-8.93, 5.53, 6.83], [-6.37, 4.53, 6.72], [-8.94, 2.92, 6.72], [-6.38, 6.5, 8.31], [-8.93, 0.94, 8.31], [-10.21, 3.72, 8.88], [-7.65, 3.72, 8.87], [-8.93, 5.99, 9.26], [-6.38, 1.45, 9.26], [-6.38, 5.18, 10.63], [-8.93, 2.25, 10.63], [-10.21, 0.0, 11.02], [-7.65, 0.0, 11.02], [-8.93, 4.65, 11.54], [-6.38, 2.79, 11.54], [-6.38, 5.57, 13.17], [-8.93, 1.87, 13.17], [-6.37, 0.8, 13.16], [-8.93, 6.63, 13.15], [-6.38, 2.81, 14.72], [-8.94, 4.62, 14.71], [-10.2, 7.43, 15.31], [-7.65, 7.44, 15.3], [-8.93, 2.28, 15.7], [-6.39, 5.15, 15.7], [-6.39, 1.5, 16.99], [-8.92, 5.93, 16.99], [-10.23, 3.73, 17.55], [-7.66, 3.71, 17.58], [-8.93, 0.92, 17.89], [-6.39, 6.5, 17.89], [-1.28, 1.92, 6.83], [-3.82, 5.53, 6.83], [-1.27, 4.53, 6.72], [-3.84, 2.92, 6.72], [-1.27, 6.5, 8.31], [-3.83, 0.94, 8.31], [-5.1, 3.72, 8.88], [-2.55, 3.72, 8.87], [-3.83, 5.99, 9.26], [-1.28, 1.45, 9.26], [-1.28, 5.18, 10.63], [-3.83, 2.25, 10.63], [-5.1, 0.0, 11.02], [-2.55, 0.0, 11.02], [-3.83, 4.65, 11.54], [-1.28, 2.79, 11.54], [-1.28, 5.58, 13.17], [-3.83, 1.87, 13.17], [-1.28, 0.81, 13.16], [-3.83, 6.64, 13.16], [-1.27, 2.82, 14.71], [-3.82, 4.63, 14.73], [-5.1, 7.44, 15.32], [-2.56, 7.43, 15.31], [-3.82, 2.29, 15.7], [-1.26, 5.16, 15.7], [-1.3, 1.49, 16.99], [-3.83, 5.94, 17.02], [-5.1, 3.71, 17.55], [-2.52, 3.74, 17.56], [-3.83, 0.94, 17.9], [-1.25, 6.5, 17.91], [-11.49, 1.92, 6.83], [-14.03, 5.53, 6.83], [-11.47, 4.53, 6.72], [-14.05, 2.92, 6.72], [-11.48, 6.5, 8.31], [-14.04, 0.94, 8.31], [-0.0, 3.72, 8.88], [-12.76, 3.72, 8.87], [-14.03, 5.99, 9.26], [-11.48, 1.45, 9.26], [-11.48, 5.18, 10.63], [-14.03, 2.25, 10.63], [-0.0, 0.0, 11.02], [-12.76, 0.0, 11.02], [-14.03, 4.65, 11.54], [-11.48, 2.79, 11.54], [-11.48, 5.58, 13.16], [-14.03, 1.87, 13.16], [-11.48, 0.81, 13.16], [-14.03, 6.64, 13.15], [-11.49, 2.81, 14.72], [-14.03, 4.63, 14.7], [-0.0, 0.01, 15.3], [-12.76, 0.01, 15.31], [-14.04, 2.29, 15.68], [-11.49, 5.15, 15.69], [-11.46, 1.49, 17.0], [-14.04, 5.95, 16.97], [-15.3, 3.71, 17.54], [-12.77, 3.71, 17.52], [-14.05, 0.94, 17.86], [-11.5, 6.5, 17.9], [-10.0, 6.64, 29.27], [-10.76, 1.43, 26.97], [-9.99, 6.64, 24.7], [-10.66, 1.33, 22.46], [-9.09, 6.08, 19.69], [-13.06, 0.69, 29.27], [-13.82, 2.92, 26.97], [-13.06, 0.69, 24.7], [-14.17, 2.6, 21.6], [-11.77, 1.42, 19.71], [-11.53, 3.67, 29.27], [-12.29, 5.89, 26.97], [-11.53, 3.67, 24.7], [-12.54, 5.87, 22.53], [-11.61, 4.43, 20.13], [-2.34, 6.64, 29.27], [-3.11, 1.43, 26.97], [-2.34, 6.64, 24.7], [-2.78, 1.57, 22.5], [-3.67, 6.14, 19.75], [-0.81, 2.18, 29.27], [-1.58, 4.41, 26.97], [-0.81, 2.18, 24.7], [-1.12, 4.48, 20.22], [-1.12, 1.45, 19.69], [-14.59, 5.15, 29.27], [-0.04, 7.38, 26.97], [-14.59, 5.16, 24.7], [-0.39, 6.76, 22.18], [-13.99, 6.09, 19.65], [-5.4, 0.69, 29.27], [-6.17, 2.92, 26.97], [-5.4, 0.69, 24.7], [-6.12, 2.83, 22.5], [-6.29, 1.32, 19.69], [-3.87, 3.67, 29.27], [-4.64, 5.89, 26.97], [-3.87, 3.67, 24.7], [-4.61, 5.95, 22.52], [-3.8, 2.93, 20.13], [-8.47, 2.18, 29.27], [-9.23, 4.41, 26.97], [-8.46, 2.18, 24.7], [-9.33, 4.51, 22.5], [-8.94, 2.74, 20.15], [-6.93, 5.15, 29.27], [-7.7, 7.38, 26.97], [-6.93, 5.16, 24.7], [-7.64, 7.34, 22.12], [-6.41, 4.67, 20.15]], "largest_force_eV_per_A": 0.037}, "notes_on_the_results": {"warnings": ["The joined cell has rearranged, moving an atom of In in In by 2.2 Å, and another search could end elsewhere.", "The calculated cell of In differs in shape from its measured one by over 5%, so the fit and the strains may not be the real crystal's."]}, "run_times": ["structure search with the learned potential PET-MAD and D3 (146 atoms): 310 s on 16 vCPUs (AMD EPYC).", "r²SCAN+rVV10 relaxation of a slab in our DFT code, 7 runs (50 to 146 atoms): 17 to 442 s each on 16 vCPUs (AMD EPYC, Intel Xeon).", "r²SCAN+rVV10 single point of a slab in our DFT code, 7 runs (50 to 146 atoms): 12 to 457 s each on 16 vCPUs (AMD EPYC, Intel Xeon)."]}